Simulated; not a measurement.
{"formula": "TaMoFe4", "space_group": "F-43m", "property": "plasma frequency and Fermi velocity", "method": {"name": "r²SCAN", "program": "The DFT code and BoltzTraP2 26.3.1", "known_error": "In our tests on 28 metals, its plasma frequencies missed the measured ones by 13% in the median and were mostly too high, most of all in the magnets Fe and FeSn, at 1.7 and 2.6 times the measured."}, "notes": ["BoltzTraP2 interpolated the bands from 104 irreducible k-points. The sums over the Fermi surface are at 300 K, without spin–orbit coupling. The plasma frequency is Drude's, unscreened. All electrons are taken to have one mean free path λ, which isn't calculated. Correlations that make electrons heavier are left out.", "These are the figures of the magnetic order that is given, and can change much with that order.", "The remaining notes are on the crystal's structure and ground state.", "r²SCAN puts the magnetic metals Cr, Fe and Co too low in energy beside many of their compounds, so one that has been made can seem unstable, most of all where that element is among its competing phases.", "r²SCAN can give a metal moments that are too large, or that the real one lacks, and can choose the wrong order."], "values": {"plasma_frequency_eV": 3.08, "rms_fermi_velocity_1e5_m_per_s": 3.02, "resistivity_times_mean_free_path_1e-16_ohm_m2": 16.5, "spin_polarisation_of_current_percent": -54}, "structure": {"cell": {"a": 6.82}, "sites": [["Ta", "4a", 0, 0, 0], ["Mo", "4c", 0.25, 0.25, 0.25], ["Fe", "16e", 0.6247, 0.6247, 0.6247]], "relaxed_in": "r²SCAN", "starting_structure": "a calculated one from the Alexandria database"}, "ground_state": {"method": "r²SCAN", "program": "dft", "energy_above_hull_meV_per_atom": 77, "magnetic_order": "ferromagnetic"}, "notes_on_the_results": {"notes": ["The mean plasma frequency is 1.48 eV for the majority spin and 2.71 eV for the minority spin, which add in squares. In these sums the two spins have 0.24 and 0.29 states per eV and atom, with root-mean-square velocities of 2.16 and 3.57 × 10⁵ m/s. With one relaxation time, the current's spin polarisation is 54%, in favour of the minority spin."]}, "run_times": {"this_property": ["r²SCAN single point with band energies, 2 runs (6 atoms, 10×10×10 k-mesh, spin-polarised): 26 s (bands at 45 k-points) and 34 s (bands at 104 k-points) on 4 vCPUs (Intel Xeon).", "r²SCAN single point with band energies (6 atoms, 10×10×10 k-mesh, bands at 320 k-points, spin-polarised): 18 s on 16 vCPUs (AMD EPYC).", "BoltzTraP2, band interpolation and Boltzmann transport, 2 runs (6 atoms, 9 bands): 6 s (45 irreducible k-points) and 7 s (104 irreducible k-points) on 4 vCPUs (Intel Xeon).", "Together these used 9.7 vCPU-minutes."]}}